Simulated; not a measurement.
{"material": "amorphous Zr₀.₈La₀.₂O₁.₉ on GaN", "family": "amorphous insulators on GaN and silicon carbide", "design": {"channel": "GaN", "host": "Zr", "guest": "La", "share": 0.2, "nitrogen": 0}, "what": "one cell of amorphous Zr₀.₈La₀.₂O₁.₉", "formula": "La6Zr24O57", "method": "Quenched from the melt with the learned potential PET-MAD, which also gave the vibrations, and relaxed with its cell in r²SCAN (our DFT code). The gap with vibrations is from one snapshot, so its difference from the gap at rest is noisy. A gap is at Γ. It passes over one filled level for every 20 anions, and up to as many empty ones that are spread over fewer than ten atoms. The optical permittivity is from r²SCAN in VASP.", "check_against_measurements": {"summary": "Barriers for holes were compared with 18 photoemission values from three groups, mostly of simple oxides on GaN. A change of insulator within one group's values was 0.63 eV off, against 1.03 eV for predicting no change, but among the metal oxides alone it was hardly better than predicting no change. Barriers for electrons failed the same check (1.6 eV off, no better than no change), and oxynitrides, the interface's own dipole and the other properties are unchecked.", "properties": {"barrier for holes": {"bar": "missed, with an error in a change of 0.63 eV, where 0.5 was allowed and predicting no change gives 1.03", "least_change_taken_as_resolved": "0.65 eV"}}, "failed": {"barrier for electrons": "an error in a change of 1.63 eV, against a bar of 0.50 and 1.60 for predicting no change"}}, "known_limit": "Against 12 measured cases on GaN and SiC, ten of this method's conduction edges were within about 0.8 eV, as often high as low. MgO's was about 3 eV too low, and that of an oxide of Al and Ti 1.5 eV too high. So a change in the barrier for electrons between insulators was no better than predicting none.", "caveats": ["By our own rule, a cell is partly crystallised if its cations' strongest Bragg peak is over half a perfect crystal's. Glassy ones have 0.15 to 0.4 of it, and some lie between.", "The hybrid's gaps of these glasses can miss those of real films by about 2 eV either way. Silica's is 9.9 eV against a measured 8.9 (Afanas'ev and Stesmans, 2000), and MgO's barriers on GaN are 2.3 eV for holes and 0.1 for electrons, against a measured 1.2 and 2.8 (Supardan and colleagues, 2019)."], "quench_ps": 13.8, "partly_crystallised": false, "density_g_cm3": 5.352, "optical_permittivity_zz": 4.353, "gap_ev": {"r2scan": 4.248, "hse06": 5.34, "dielectric_dependent_pbe0": 5.916, "dielectric_dependent_pbe0_with_vibrations": 5.631}, "cations": {"La": {"anions_around": 7.833, "median_bond_angstrom": 2.526}, "Zr": {"anions_around": 6.333, "median_bond_angstrom": 2.129}}, "largest_force_left_ev_angstrom": 0.031, "structure_from_learned_potential": {"lattice_angstrom": [[10.729, 0.0, 0.0], [0.0, 10.729, 0.0], [0.0, 0.0, 10.729]], "sites_fractional": [["La", 0.3957, 0.0672, 0.875], ["O", 0.8762, 0.1206, 0.3903], ["O", 0.5269, 0.7028, 0.1838], ["Zr", 0.2138, 0.6713, 0.2825], ["O", 0.4122, 0.0162, 0.4919], ["O", 0.5398, 0.9721, 0.275], ["O", 0.2724, 0.8476, 0.3551], ["O", 0.1791, 0.3092, 0.0134], ["Zr", 0.8559, 0.2228, 0.7642], ["O", 0.5671, 0.7049, 0.4469], ["O", 0.1001, 0.6859, 0.4416], ["Zr", 0.4541, 0.5719, 0.0611], ["Zr", 0.6641, 0.6136, 0.3042], ["O", 0.3901, 0.2134, 0.2853], ["Zr", 0.5374, 0.1486, 0.5754], ["O", 0.2857, 0.6927, 0.0917], ["O", 0.5621, 0.4676, 0.4044], ["Zr", 0.679, 0.1276, 0.0113], ["Zr", 0.7557, 0.4284, 0.9769], ["O", 0.3335, 0.4922, 0.6738], ["Zr", 0.0536, 0.9342, 0.7819], ["La", 0.0002, 0.9938, 0.2515], ["O", 0.1038, 0.535, 0.8058], ["O", 0.8414, 0.2491, 0.975], ["O", 0.0496, 0.0166, 0.968], ["Zr", 0.0271, 0.1993, 0.0053], ["O", 0.5496, 0.9935, 0.0117], ["O", 0.2499, 0.9053, 0.8612], ["O", 0.9303, 0.0563, 0.6751], ["La", 0.9088, 0.69, 0.0713], ["O", 0.6394, 0.8059, 0.6849], ["O", 0.5877, 0.5135, 0.9278], ["La", 0.729, 0.409, 0.5619], ["O", 0.0797, 0.3484, 0.4371], ["O", 0.4712, 0.7192, 0.9097], ["Zr", 0.6244, 0.8574, 0.1312], ["O", 0.1714, 0.1024, 0.3758], ["Zr", 0.6379, 0.6862, 0.8326], ["O", 0.8192, 0.5205, 0.3731], ["O", 0.3686, 0.7451, 0.5955], ["O", 0.5753, 0.554, 0.6863], ["Zr", 0.1989, 0.3746, 0.8371], ["Zr", 0.022, 0.144, 0.5148], ["O", 0.0268, 0.198, 0.1852], ["O", 0.0103, 0.9356, 0.4568], ["Zr", 0.7004, 0.0819, 0.327], ["O", 0.7087, 0.1635, 0.6482], ["O", 0.5651, 0.2508, 0.9218], ["Zr", 0.002, 0.5183, 0.4273], ["O", 0.7133, 0.7818, 0.983], ["O", 0.1099, 0.7736, 0.6802], ["O", 0.6126, 0.2243, 0.4132], ["O", 0.0447, 0.2563, 0.8161], ["O", 0.7634, 0.758, 0.2349], ["O", 0.7485, 0.3758, 0.7845], ["O", 0.3195, 0.558, 0.3854], ["O", 0.6338, 0.4822, 0.157], ["Zr", 0.9627, 0.6506, 0.7497], ["La", 0.2841, 0.679, 0.7948], ["O", 0.8929, 0.4839, 0.0724], ["O", 0.3495, 0.4843, 0.9115], ["Zr", 0.1645, 0.8616, 0.5158], ["Zr", 0.1927, 0.8517, 0.0375], ["O", 0.2703, 0.996, 0.1302], ["O", 0.0886, 0.5331, 0.2527], ["Zr", 0.7493, 0.9673, 0.6902], ["Zr", 0.3453, 0.0297, 0.306], ["O", 0.0565, 0.7652, 0.9185], ["O", 0.3404, 0.2597, 0.7878], ["Zr", 0.5154, 0.858, 0.5429], ["O", 0.5235, 0.0096, 0.7089], ["O", 0.9165, 0.559, 0.5995], ["O", 0.6568, 0.2203, 0.1802], ["O", 0.8838, 0.8342, 0.7456], ["O", 0.8178, 0.597, 0.8655], ["Zr", 0.4893, 0.3986, 0.7942], ["O", 0.0742, 0.7992, 0.1787], ["O", 0.5168, 0.3261, 0.6202], ["O", 0.7677, 0.0045, 0.1578], ["Zr", 0.4337, 0.5628, 0.5311], ["Zr", 0.5327, 0.3393, 0.2616], ["La", 0.1955, 0.3259, 0.2523], ["O", 0.3908, 0.4342, 0.1705], ["O", 0.668, 0.9802, 0.5008], ["O", 0.1561, 0.0155, 0.638], ["O", 0.9147, 0.2849, 0.5952], ["O", 0.7675, 0.0573, 0.8551]]}, "structure_after_r2scan": {"lattice_angstrom": [[10.43, 0.254, -0.032], [0.254, 10.703, 0.085], [-0.032, 0.085, 10.944]], "sites_fractional": [["La", 0.3933, 0.0759, 0.8894], ["O", 0.8617, 0.1419, 0.396], ["O", 0.5184, 0.702, 0.1842], ["Zr", 0.2184, 0.68, 0.2842], ["O", 0.4101, 0.0255, 0.4924], ["O", 0.5355, 0.961, 0.2831], ["O", 0.2707, 0.855, 0.3558], ["O", 0.2393, 0.2446, 0.9478], ["Zr", 0.8483, 0.2217, 0.7695], ["O", 0.5635, 0.6919, 0.4558], ["O", 0.1003, 0.7016, 0.4416], ["Zr", 0.4528, 0.5698, 0.0592], ["Zr", 0.6525, 0.6095, 0.306], ["O", 0.3779, 0.2128, 0.2672], ["Zr", 0.5035, 0.1658, 0.5941], ["O", 0.2797, 0.6864, 0.0948], ["O", 0.5582, 0.4582, 0.3877], ["Zr", 0.6921, 0.1258, 0.024], ["Zr", 0.7634, 0.4239, 0.988], ["O", 0.2993, 0.4802, 0.6518], ["Zr", 0.048, 0.9252, 0.7853], ["La", 0.0057, 0.0122, 0.2476], ["O", 0.1146, 0.5355, 0.8208], ["O", 0.8515, 0.2435, 0.9722], ["O", 0.045, 0.0187, 0.9581], ["Zr", 0.0594, 0.1994, 0.985], ["O", 0.5524, 0.0024, 0.0245], ["O", 0.2523, 0.9054, 0.8615], ["O", 0.9207, 0.0494, 0.6845], ["La", 0.9217, 0.6805, 0.0839], ["O", 0.6317, 0.803, 0.6913], ["O", 0.5958, 0.5204, 0.9314], ["La", 0.7493, 0.3493, 0.5048], ["O", 0.0731, 0.3751, 0.4405], ["O", 0.4686, 0.7276, 0.9267], ["Zr", 0.6235, 0.8526, 0.1348], ["O", 0.166, 0.1191, 0.3789], ["Zr", 0.6394, 0.691, 0.8442], ["O", 0.8156, 0.5189, 0.3733], ["O", 0.3553, 0.7623, 0.5905], ["O", 0.5232, 0.5815, 0.7142], ["Zr", 0.2188, 0.3763, 0.7969], ["Zr", 0.0257, 0.1255, 0.5219], ["O", 0.0463, 0.2119, 0.1619], ["O", 0.0113, 0.9466, 0.4527], ["Zr", 0.6921, 0.07, 0.3404], ["O", 0.6919, 0.1699, 0.6456], ["O", 0.5758, 0.2616, 0.9456], ["Zr", 0.9967, 0.5438, 0.4351], ["O", 0.7175, 0.7831, 0.9895], ["O", 0.1069, 0.7685, 0.6831], ["O", 0.5842, 0.2113, 0.4172], ["O", 0.038, 0.2838, 0.8133], ["O", 0.7609, 0.7458, 0.236], ["O", 0.7308, 0.375, 0.7846], ["O", 0.3185, 0.5595, 0.3908], ["O", 0.6292, 0.4768, 0.1534], ["Zr", 0.9635, 0.645, 0.7575], ["La", 0.3008, 0.6755, 0.7862], ["O", 0.9039, 0.4712, 0.0824], ["O", 0.362, 0.4697, 0.8943], ["Zr", 0.1727, 0.8539, 0.5226], ["Zr", 0.1947, 0.8511, 0.0335], ["O", 0.2653, 0.9929, 0.1327], ["O", 0.0796, 0.5586, 0.2537], ["Zr", 0.7361, 0.9679, 0.6957], ["Zr", 0.3435, 0.032, 0.3046], ["O", 0.0561, 0.7675, 0.9224], ["O", 0.3896, 0.2462, 0.7401], ["Zr", 0.5155, 0.8572, 0.5434], ["O", 0.5213, 0.0124, 0.7075], ["O", 0.9211, 0.5648, 0.6059], ["O", 0.6623, 0.2156, 0.1927], ["O", 0.8741, 0.8284, 0.7559], ["O", 0.8231, 0.5881, 0.8754], ["Zr", 0.5257, 0.3971, 0.7931], ["O", 0.0718, 0.8149, 0.176], ["O", 0.5345, 0.369, 0.6016], ["O", 0.7713, 0.9963, 0.1729], ["Zr", 0.4406, 0.5408, 0.5342], ["Zr", 0.5222, 0.3343, 0.2528], ["La", 0.1804, 0.341, 0.2634], ["O", 0.3761, 0.4398, 0.166], ["O", 0.6797, 0.9636, 0.5049], ["O", 0.1531, 0.0114, 0.6375], ["O", 0.9253, 0.2705, 0.6047], ["O", 0.7542, 0.0634, 0.8561]]}, "run_times": ["r²SCAN and HSE06 on the channel's crystal in our DFT code (4 atoms): 11 s on 16 vCPUs (Intel Xeon).", "melt, quench and vibrations of the glass with PET-MAD, 6 runs (87 atoms): 1,608 to 2,473 s each on 4 vCPUs (AMD EPYC).", "r²SCAN relaxation of the glass in our DFT code, 6 runs (87 atoms): 138 to 310 s each on 16 vCPUs (AMD EPYC, Intel Xeon).", "levels of the glass in our DFT code, once with HSE06 and twice with dielectric-dependent PBE0, 6 runs (87 atoms): 218 to 367 s each on 16 vCPUs (AMD EPYC, Intel Xeon).", "melt and quench of the insulator on the channel with PET-MAD, 10 runs (293 atoms): 1,177 to 1,541 s each on 16 vCPUs (AMD EPYC).", "r²SCAN relaxation of the stack in our DFT code, 10 runs (383 atoms): 497 to 1,915 s each on 16 vCPUs (Intel Xeon)."]}